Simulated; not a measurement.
{"material": "Ccce AuSn₄(010) on P-6m2 MoP(10-10)", "family": "joints between two conductors", "design": {"substrate": "MoP", "film": "AuSn4", "fit": 1}, "method": "One abrupt interface between two stoichiometric slabs in vacuum, at 0 K, with the film strained to the substrate. Indices are on the axes of each space group's standard setting. Each crystal was relaxed beforehand in r²SCAN+rVV10 in VASP. The learned potential PET-MAD ranked its faces and endings, and with D3 chose the arrangement, and but for magnetic metals and some other magnets set the film's thinning and inner displacements and each slab's far face, which DFT holds as they are. r²SCAN+rVV10 in our DFT code (PAW, 480 eV, dipole correction) relaxed up to 6 Å on each side of the interface, and the same atoms of each slab alone, for up to three pairs of endings. The values are those of the pair with the highest work of separation less the cost of its two cuts, which is the potential's less what the bare slabs gain in DFT.", "check_against_measurements": {"summary": "The works were compared with published values for 30 pairs. The 6 pairs of solid elements, whose values rest on estimated surface energies, were 0.27 J/m² off (root mean square), but the 24 of a metal on a carbide, nitride or boride, mostly measured as liquid drops and then raised by 28% (the median by which the solid metals' calculated surface energies exceed their liquids' measured surface tensions), were 1.3 J/m² too high on average, and their differences hardly beat predicting none (1.15 against 1.26 J/m²). The work functions of 41 faces, nearly all of elements, were 0.31 eV off, and 0.11 eV too low on average. Works between other compounds, and the distance, are unchecked. About a fifth of the library was added after this comparison: most of its magnets, ordered alloys and semimetals, every crystal of over 24 atoms, and those with Pr, Nd or a noble gas.", "properties": {"work of separation": {"bar": "missed, with an error in a change of 1.18 J/m², against a bar of 0.45 and 1.44 for predicting no change", "least_change_taken_as_resolved": "1.45 J/m²"}, "contact potential": {"bar": "missed, with an error in a change of 0.41 eV, against a bar of 0.30 and 0.82 for predicting no change", "least_change_taken_as_resolved": "0.45 eV"}}}, "warnings": ["Nothing tests how far the two crystals would react in time, or whether this interface could be grown. Other faces, endings or oxygen contents can give very different values."], "substrate": {"formula": "MoP", "space_group": "P-6m2", "lattice_lengths_A": [3.229, 3.229, 3.18], "face": "(10-10)", "cells_in_the_ending": 1, "outer_planes_before_relaxing": "P, Mo at 0.9 Å, P at 2.8 Å", "on_the_relaxed_bare_face": "each element's outermost atom lies at a depth of 0.0 Å for P and 1.0 Å for Mo", "bare_work_function_eV": 5.4}, "film": {"formula": "AuSn4", "space_group": "Ccce", "lattice_lengths_A": [6.533, 11.803, 6.516], "face": "(010)", "cells_in_the_ending": 1, "outer_planes_before_relaxing": "Au, Sn₄ at 1.5 Å (the cut goes through a plane of Au₂, and leaves it partly filled, with Au)", "on_the_relaxed_bare_face": "each element's outermost atom lies at a depth of 0.0 Å for Au and 0.6 Å for Sn", "note": "The lattice lengths are the unstrained crystal's, and the bare levels the strained film's.", "bare_work_function_eV": 4.27}, "fit": "1 cell of AuSn₄(010) on 4 of MoP(10-10), with [001] along [0001], in 41.1 Å² and 60 atoms; the film is strained by −1.1% and −2.4% in the plane and +2.4% along its normal", "values": {"work_of_separation_J_per_m2": 1.18, "shortest_distance_across_A": 2.51, "contact_potential_eV": -1.13}, "standard_errors": {}, "definitions": {"work_of_separation_J_per_m2": "The energy to part the interface into two relaxed slabs, with the film still strained.", "shortest_distance_across_A": "The shortest distance between an atom of the substrate and one of the film.", "contact_potential_eV": "The film's work function less the substrate's, on the bare faces that join."}, "search": ["the learned potential PET-MAD, with D3's dispersion, relaxed 32 placings, and has a work of separation of 1.46 J/m² for this one", "MoP ends, before relaxing and in one cell of its face, in P, Mo at 0.9 Å, P at 2.8 Å", "AuSn₄ ends, before relaxing and in one cell of its face, in Au, Sn₄ at 1.5 Å (the cut goes through a plane of Au₂, and leaves it partly filled, with Au)"], "other_endings": [], "bonding": "shortest distance across 2.51 Å (Au–P, the film's atom first); contacts within 1.17 times their covalent radii and 0.7 Å of both atoms' shortest: Au–P 4.9 per nm² at 2.51–2.52 Å, Sn–P 4.9 per nm² at 2.71–2.73 Å, Au–Mo 2.4 per nm² at 2.97 Å", "structure": {"cell_A": [[6.36, 0.0, 0.0], [0.0, 6.458, 0.0], [0.0, 0.0, 38.4]], "symbols": "Mo P Mo P Mo P Mo P Mo P Mo P Mo P Mo P Mo P Mo P Mo P Mo P Mo P Mo P Mo P Mo P Mo P Mo P Mo P Mo P Au Sn Sn Sn Sn Sn Sn Sn Sn Au Au Sn Sn Sn Sn Sn Sn Sn Sn Au", "substrate_atoms": 40, "positions_from_the_learned_potential_A": [[6.36, 3.23, 6.96], [1.59, 1.61, 7.67], [6.36, 1.61, 9.57], [1.59, 0.0, 10.5], [0.0, 3.23, 12.36], [1.59, 1.61, 13.3], [0.0, 1.62, 15.15], [1.59, 6.46, 16.08], [6.34, 6.45, 17.88], [1.59, 1.6, 18.9], [6.36, 6.46, 6.96], [1.59, 4.84, 7.67], [6.36, 4.84, 9.57], [1.59, 3.23, 10.5], [0.0, 6.46, 12.36], [1.59, 4.84, 13.3], [0.0, 4.84, 15.15], [1.59, 3.23, 16.07], [6.35, 3.23, 17.87], [1.6, 4.86, 18.9], [3.18, 3.23, 6.96], [4.77, 1.61, 7.67], [3.18, 1.61, 9.57], [4.77, 0.0, 10.5], [3.18, 3.23, 12.36], [4.77, 1.61, 13.3], [3.18, 1.61, 15.15], [4.77, 6.46, 16.07], [3.18, 6.45, 17.88], [4.77, 1.6, 18.89], [3.18, 6.46, 6.96], [4.77, 4.84, 7.67], [3.18, 4.84, 9.57], [4.77, 3.23, 10.5], [3.18, 6.46, 12.36], [4.77, 4.84, 13.3], [3.18, 4.84, 15.15], [4.77, 3.23, 16.07], [3.17, 3.22, 17.87], [4.76, 4.85, 18.89], [2.46, 6.38, 31.44], [0.62, 1.66, 30.84], [4.31, 4.64, 30.86], [0.76, 4.48, 30.89], [4.17, 1.83, 30.9], [1.41, 1.0, 28.05], [3.52, 5.3, 28.06], [0.35, 4.24, 28.0], [4.57, 2.07, 28.0], [2.46, 3.15, 26.44], [5.64, 6.38, 26.44], [1.34, 5.16, 24.72], [3.46, 0.94, 24.96], [0.38, 1.94, 24.67], [4.63, 4.15, 24.9], [1.13, 5.0, 21.55], [4.0, 1.44, 22.14], [1.15, 1.5, 21.55], [4.0, 5.01, 22.17], [5.49, 3.24, 20.77]], "relaxed_positions_A": [[6.36, 3.23, 6.96], [1.59, 1.61, 7.67], [6.36, 1.61, 9.57], [1.59, 0.0, 10.5], [0.0, 3.23, 12.36], [1.59, 1.61, 13.3], [0.0, 1.62, 15.16], [1.6, 6.46, 16.08], [6.37, 6.46, 17.91], [1.6, 1.6, 18.98], [6.36, 6.46, 6.96], [1.59, 4.84, 7.67], [6.36, 4.84, 9.57], [1.59, 3.23, 10.5], [0.0, 6.46, 12.36], [1.59, 4.84, 13.3], [0.0, 4.84, 15.16], [1.6, 3.23, 16.1], [6.35, 3.23, 17.91], [1.61, 4.87, 18.97], [3.18, 3.23, 6.96], [4.77, 1.61, 7.67], [3.18, 1.61, 9.57], [4.77, 0.0, 10.5], [3.18, 3.23, 12.36], [4.77, 1.61, 13.3], [3.18, 1.62, 15.16], [4.78, 6.46, 16.07], [3.2, 6.46, 17.91], [4.79, 1.59, 18.91], [3.18, 6.46, 6.96], [4.77, 4.84, 7.67], [3.18, 4.84, 9.57], [4.77, 3.23, 10.5], [3.18, 6.46, 12.36], [4.77, 4.84, 13.3], [3.18, 4.84, 15.16], [4.77, 3.23, 16.09], [3.18, 3.23, 17.93], [4.79, 4.87, 18.92], [2.38, 6.37, 31.47], [0.54, 1.65, 30.88], [4.23, 4.63, 30.9], [0.67, 4.46, 30.93], [4.09, 1.81, 30.94], [1.32, 0.98, 28.09], [3.44, 5.29, 28.1], [0.26, 4.23, 28.04], [4.49, 2.05, 28.04], [2.37, 3.14, 26.48], [5.56, 6.37, 26.48], [1.25, 5.16, 24.79], [3.37, 0.93, 25.05], [0.3, 1.93, 24.73], [4.57, 4.14, 24.94], [1.07, 4.94, 21.62], [3.97, 1.44, 22.24], [1.09, 1.49, 21.65], [3.95, 4.98, 22.21], [5.39, 3.21, 20.72]], "largest_force_eV_per_A": 0.034}, "run_times": ["structure search with the learned potential PET-MAD and D3 (60 atoms): 82 s on 16 vCPUs (Intel Xeon).", "r²SCAN+rVV10 relaxation of a slab in our DFT code, 3 runs (20 to 60 atoms): 60 to 229 s each on 16 vCPUs (AMD EPYC).", "r²SCAN+rVV10 single point of a slab in our DFT code, 3 runs (20 to 60 atoms): 33 to 94 s each on 16 vCPUs (AMD EPYC)."]}